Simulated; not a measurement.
{"formula": "LaY2RhPd2Sn3", "space_group": "Amm2", "property": "band gap", "method": {"name": "HSE06, without phonons or spin–orbit coupling", "program": "dft", "known_error": "In our tests HSE06 closed several narrow gaps, of up to 0.3 eV, and an optical one of 0.75 eV. A zero can also be false where the real crystal has a lower symmetry."}, "values": {"band_gap_eV": 0.0, "band_gap_with_spin_orbit_eV": null}, "structure": {"cell": {"a": 4.054, "b": 13.07, "c": 7.557}, "sites": [["La", "2a", 0, 0, 0], ["Y", "4d", 0, 0.2029, 0.3867], ["Rh", "2a", 0, 0, 0.5842], ["Pd", "4e", 0.5, 0.1697, 0.0881], ["Sn", "2b", 0.5, 0, 0.3415], ["Sn", "4e", 0.5, 0.1279, 0.7106]], "relaxed_in": "r²SCAN", "starting_structure": "a calculated one from the Open Quantum Materials Database"}, "ground_state": {"method": "r²SCAN", "program": "dft", "energy_above_hull_meV_per_atom": 15, "band_gap_eV": 0.0, "band_gap_with_spin_orbit_eV": 0.0, "magnetic_order": "none"}, "notes_on_the_results": {"notes": ["HSE06 with spin–orbit coupling wasn't run, since so plain a metal would have no gap with it either."]}, "run_times": {"this_property": ["HSE06 single point with band energies (9 atoms, 72 k-points, bands at 7 k-points): 37 s on 16 vCPUs (AMD EPYC)."]}}